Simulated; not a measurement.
{"formula": "CsAuPSeS2", "space_group": "C2/m", "property": "relaxed structure and formation energy", "method": {"name": "r²SCAN+rVV10", "program": "dft"}, "notes": ["A learned potential took the relaxation's first steps, and DFT finished it. No distortion of lower symmetry was looked for, except any that an order of spins or orbitals brings, so the crystal may be unstable against one.", "The values with spin–orbit coupling rest on a further run, with no atom moved. All the others leave it out.", "The hull is built from a list of measured and predicted phases of these elements, in the same method. Most of those were relaxed by a learned potential and then loosely by DFT, which in a few left the potential's cell as it was.", "In our tests the cohesive energies of 22 transition metals missed by 0.4 eV per atom on average, and a compound carries its elements' errors in proportion.", "Our list of phases has no other structure of this formula, so none was compared.", "The gap in r²SCAN+rVV10 is typically 20 to 30% too narrow, by our tests."], "structure": {"cell": {"a": 12.534, "b": 7.245, "c": 7.954, "beta": 112.33}, "sites": [["Cs", "4i", 0.2057, 0, 0.7169], ["Au", "4g", 0, 0.2635, 0], ["P", "4i", 0.4681, 0, 0.346], ["Se", "4i", 0.284, 0, 0.2232], ["S", "8j", 0.0485, 0.262, 0.3088]], "relaxed_in": "r²SCAN+rVV10", "before_relaxation": {"source": "a calculated one from the Open Quantum Materials Database", "space_group": "C2/m", "cell": {"a": 12.978, "b": 7.428, "c": 8.006, "beta": 109.57}, "sites": [["Cs", "4i", 0.2033, 0, 0.7143], ["Au", "4g", 0, 0.2704, 0], ["P", "4i", 0.4713, 0, 0.3486], ["Se", "4i", 0.2954, 0, 0.237], ["S", "8j", 0.0492, 0.2673, 0.3062]]}}, "values": {"formation_energy_eV_per_atom": -0.682, "energy_above_hull_meV_per_atom": 2, "cohesive_energy_eV_per_atom": 3.51, "band_gap_eV": 1.76, "gap_is_direct": true, "least_direct_gap_eV": 1.76, "density_g_per_cm3": 5.01, "volume_Å3_per_atom": 27.84, "magnetic_order": "none", "formation_energy_with_spin_orbit_eV_per_atom": -0.674, "band_gap_with_spin_orbit_eV": 1.69, "least_direct_gap_with_spin_orbit_eV": 1.69, "dimensions_of_bonding": 3, "is_polar": false, "nearest_neighbours_Å": {"P–S": 2.07, "P–Se": 2.14, "Au–S": 2.3, "Cs–S": 3.6}, "neighbours": {"Cs": "6 S (2 at 3.60, 2 at 3.63 and 2 at 3.65 Å) and 3 Se (2 at 3.65 and 1 at 3.77 Å) [1 more Se at 4.39 Å]", "Au": "2 S at 2.30 Å (179° apart)", "P": "2 S at 2.07 Å, 1 Se at 2.14 Å and 1 P at 2.27 Å", "Se": "1 P at 2.14 Å and 3 Cs (2 at 3.65 and 1 at 3.77 Å)", "S": "1 P at 2.07 Å, 1 Au at 2.30 Å (P–S–Au 102°) and 3 Cs (1 at 3.60, 1 at 3.63 and 1 at 3.65 Å)"}, "shortest_distances_of_other_pairs_Å": {"Au–Au": 3.43, "Cs–Au": 3.91, "Cs–P": 4.16}, "lowest_mixture_of_other_formulas": [{"formula": "Cs2Au2P2S6", "space_group": "C2/m", "share_of_atoms": 0.667, "formation_energy_eV_per_atom": -0.73, "structure_is_from": "OQMD"}, {"formula": "Cs2Au2P2Se6", "space_group": "C2/m", "share_of_atoms": 0.333, "formation_energy_eV_per_atom": -0.592, "structure_is_from": "OQMD"}], "energy_above_that_mixture_meV_per_atom": 2}, "notes_on_the_results": {"notes": ["The formation energy is relative to bcc Cs, fcc Au, black P (measured enthalpies usually start from red P or else from white P, which lies higher), trigonal Se and orthorhombic S₈.", "No moments survive from a start with parallel spins.", "The band gap is direct, at the zone-boundary point k = (0, 0, 0.5). Here k is in the reciprocal axes of the conventional cell."], "on_the_method": {"known_error": "On compounds with a large volume per atom in our tests, it missed measured formation enthalpies by 0.06 eV per atom and volumes by 1.7% on average. Its competing phases and elements may have used any of our builds. Put on one zero, their energies agreed within 0.13 meV per atom in nine of ten, but about one magnetic run in fifty ended in another state."}}, "run_times": {"relaxation_and_ground_state": ["The learned potential PET-MAD, first guess at the structure, which DFT may not use (12 atoms): 19 s on 4 vCPUs (AMD EPYC).", "r²SCAN+rVV10 single point, 2 runs (12 atoms): 10 s (24 k-points) and 18 s (3×3×3 k-mesh, spin-polarised) on 4 vCPUs (Intel Xeon).", "r²SCAN+rVV10 single point (12 atoms, 5×5×5 k-mesh): 5 s on 16 vCPUs (AMD EPYC).", "r²SCAN+rVV10 relaxation (12 atoms, 3×3×3 k-mesh, 7 steps): 9 s on 16 vCPUs (Intel Xeon).", "r²SCAN+rVV10 single point with band energies (12 atoms, 30 k-points, bands at 75 k-points): 29 s on 16 vCPUs (Intel Xeon).", "r²SCAN+rVV10 single point with band energies, 2 runs (12 atoms, 30 k-points): 19 s (bands at 18 k-points) and 21 s (bands at 11 k-points) on 4 vCPUs (Intel Xeon).", "r²SCAN+rVV10+SOC single point with band energies (12 atoms, 24 k-points, bands at 9 k-points): 6 s on 16 vCPUs (AMD EPYC).", "Together these used 19 vCPU-minutes."]}}